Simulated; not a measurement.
{"formula": "Sr2Au3Al5", "space_group": "Ibam", "property": "optical response and colour of a metal", "method": {"name": "r²SCAN", "program": "dft", "known_error": "In our tests on 21 metals, its reflectance near 633 nm missed the measured one by 4 percentage points in the median, but by 19 to 28 in copper, TiN and AuAl₂, and in an earlier test by 38 in VN."}, "notes": ["The spectrum is that of independent particles, without local fields or spin–orbit coupling. The free electrons' damping isn't calculated, but taken as 0.1 eV. The transitions between bands are smeared by 0.1 eV, and their lifetimes, which would smooth peaks and dips, are left out.", "A reflectance is a flat surface's at normal incidence, and the colour is that of its mirror reflection in daylight. They and ε are means over polarisations. The film is free-standing and has that mean ε, and the sunlight is AM1.5G. The sphere is far smaller than the wavelength, and a value for a range is a mean over photon energy.", "r²SCAN puts the filled d bands of Au too high, so any transitions from them begin too low, in a true metal by some tenths of an eV.", "The lowest plasmon is taken as the first energy at which ε₁ rises through zero with an ε₂ under 2, or under 5 if that zero is sharp. The strongest peak of energy loss can lie far higher. Over 8 eV ε₁ often grazes zero, so the plasmon can be many eV wide, and another zero could have counted. Its energy hasn't been tested against measurement."], "structure": {"cell": {"a": 10.969, "b": 12.367, "c": 6.259}, "sites": [["Sr", "8j", 0.2452, 0.3711, 0], ["Au", "4a", 0, 0, 0.25], ["Au", "8j", 0.1278, 0.6256, 0], ["Al", "4b", 0.5, 0, 0.25], ["Al", "8g", 0, 0.2482, 0.25], ["Al", "8j", 0.1368, 0.1159, 0]], "relaxed_in": "r²SCAN", "starting_structure": "a calculated one from the Alexandria database"}, "values": {"unscreened_plasma_energy_of_free_electrons_eV": 4.36, "least_unscreened_plasma_energy_over_polarisations_eV": 4.0, "polarisation_of_plasmon_and_onset": "along c", "lowest_plasmon_eV": 12.13, "interband_onset_eV": null, "reflectance_percent": {"450 nm": 48, "550 nm": 62, "633 nm": 62, "650 nm": 63}, "permittivity_at_633_nm": {"ε1": -8.2, "ε2": 16}, "interband_ε2": {"0.5 eV": 81, "0.75 eV": 42, "1 eV": 26, "1.25 eV": 20, "1.5 eV": 19, "2 eV": 16, "3 eV": 9.1, "5 eV": 5.2}, "plasmonic_quality_−ε1/ε2_at_633_nm": 0.51, "colour_CIELAB": {"L*": 82, "a*": -4, "b*": 12, "C*": 12}, "sunlight_absorbed_by_an_opaque_piece_percent": 34, "daylight_through_a_10_nm_film_percent": 31, "width_of_hyperbolic_range_eV": 0.0, "absorption_of_a_small_sphere_in_water_um2_per_um3": {"400 to 700 nm": 24, "700 to 1350 nm": 5.5}, "mean_interband_ε2_from_800_to_2500_nm": 33}, "ground_state": {"method": "r²SCAN", "program": "dft", "energy_above_hull_meV_per_atom": 4, "magnetic_order": "none"}, "notes_on_the_results": {"notes": ["The free electrons' plasma energy is 4.36 eV (4.0 along a, 4.5 along b and 4.6 along c). The plasmon is given for light polarised along c, where the crystal conducts best. With the transitions between bands, the lowest plasmon lies at 12.13 eV, where that polarisation's ε₁ rises through zero and ε₂, with the free electrons' part, is 1.0.", "For light polarised along c, the ε₂ of the transitions between bands is already over 1 at 0.3 eV, the lowest energy that is looked at, so no onset is given. A clear window, in which it stays under 1 just above the plasmon, is looked for only where the plasmon lies under 5 eV.", "At 633 nm, depending on the polarisation, it reflects 60% along a, 62% along b and 64% along c, a contrast of 4 points.", "The absorption of a small sphere of it in water has no strong, clear peak between 0.5 and 5 eV, but rises to 105 μm² per μm³ by 5 eV. The sphere's plasmon needs ε₁ near −3.5 and a small ε₂.", "From 2.80 eV to 3.77 eV, ε₁ is negative for one polarisation and positive for another. But to count as hyperbolic it has to be larger in size than ε₂ in both, and no such range is 0.05 eV wide. Within that stretch it comes nearest at 3.28 eV, where ε is 0.85 + 8.8i along a, −1.6 + 9.6i along b and −3.1 + 9.7i along c."]}, "run_times": {"this_property": ["r²SCAN single point with independent-particle optics (20 atoms, 144 k-points, 235 bands, k·p interpolation between the k-points): 48 s on 16 vCPUs (AMD EPYC)."]}}